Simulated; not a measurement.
{"formula": "ScNbSi2", "space_group": "P2/c", "property": "band gap", "method": {"name": "HSE06, without phonons or spin–orbit coupling", "program": "dft", "known_error": "In our tests HSE06 closed several narrow gaps, of up to 0.3 eV, and an optical one of 0.75 eV. A zero can also be false where the real crystal has a lower symmetry."}, "values": {"band_gap_eV": 0.0}, "structure": {"cell": {"a": 5.193, "b": 5.201, "c": 10.028, "beta": 105.22}, "sites": [["Sc", "4g", 0.1995, 0.1252, 0.146], ["Nb", "4g", 0.3003, 0.3709, 0.8583], ["Si", "4g", 0.1679, 0.3757, 0.583], ["Si", "4g", 0.3365, 0.1312, 0.4241]], "relaxed_in": "r²SCAN", "starting_structure": "a calculated one from the Alexandria database"}, "ground_state": {"method": "r²SCAN", "program": "dft", "energy_above_hull_meV_per_atom": 68, "band_gap_eV": 0.0, "magnetic_order": "none"}, "run_times": {"this_property": ["HSE06 single point with band energies (16 atoms, 75 k-points, bands at 16 k-points): 41 s on 16 vCPUs (AMD EPYC)."]}}